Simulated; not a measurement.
{"formula": "Tl4Bi2S5", "space_group": "Pnma", "property": "band gap", "method": {"name": "HSE06, without phonons or spin–orbit coupling, but for the values that name the coupling", "program": "dft", "known_error": "In our tests on 56 compounds of Tl, Pb or Bi, HSE06 without spin–orbit coupling missed the measured gap by 0.5 eV on average, and was usually too wide."}, "notes": ["The change that spin–orbit coupling makes to the gap is from HSE06 made self-consistent with it.", "In our tests on 16 gaps under 4 eV, HSE06 with the coupling was 0.2 eV narrower than measured on average, and it can be 1 eV narrower in an ionic crystal.", "Coordinates of k are in the reciprocal axes of the conventional cell.", "The remaining notes are on the crystal's structure and ground state.", "The ground state's band edges weren't searched for again with spin–orbit coupling, so its gap with that may be too wide. The ground state's two gaps alone don't show whether spin–orbit coupling has inverted the bands."], "structure": {"cell": {"a": 16.827, "b": 4.087, "c": 17.404}, "sites": [["Tl", "4c", 0.075, 0.25, 0.0825], ["Tl", "4c", 0.3044, 0.25, 0.0806], ["Tl", "4c", 0.3161, 0.25, 0.4338], ["Tl", "4c", 0.3152, 0.25, 0.7314], ["Bi", "4c", 0.0591, 0.25, 0.4114], ["Bi", "4c", 0.0709, 0.25, 0.7578], ["S", "4c", 0.0474, 0.25, 0.9085], ["S", "4c", 0.0463, 0.25, 0.2573], ["S", "4c", 0.0682, 0.25, 0.5823], ["S", "4c", 0.3169, 0.25, 0.2681], ["S", "4c", 0.3328, 0.25, 0.9013]], "relaxed_in": "r²SCAN+rVV10", "starting_structure": "a measured one from the Crystallography Open Database"}, "values": {"band_gap_eV": 1.35, "gap_type": "indirect", "valence_top_at": "Γ", "conduction_bottom_at": "zone-boundary point k = (0, 0.5, 0.5)", "least_direct_gap_eV": 1.48, "least_direct_gap_at": "zone-boundary point k = (0, 0.5, 0.5)", "band_gap_with_spin_orbit_eV": 1.08, "least_direct_gap_with_spin_orbit_eV": 1.15}, "ground_state": {"method": "r²SCAN+rVV10", "program": "dft", "energy_above_hull_meV_per_atom": 0, "band_gap_eV": 1.1, "band_gap_with_spin_orbit_eV": 0.85, "magnetic_order": "none"}, "run_times": {"this_property": ["HSE06 single point with band energies, 2 runs (44 atoms, bands at 6 k-points): 45 s (4 k-points) and 61 s (10 k-points) on 32 vCPUs (AMD EPYC).", "HSE06+SOC single point with band energies (44 atoms, 10 k-points, bands at 2 k-points): 7.0 min on 32 vCPUs (AMD EPYC).", "Together these used 4.7 vCPU-hours."]}}